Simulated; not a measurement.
{"formula": "MoRu2B4", "space_group": "Immm", "property": "relaxed structure and formation energy", "method": {"name": "r²SCAN", "program": "dft", "known_error": "On alloys and other crystals with few anions or none in our tests, it missed measured formation enthalpies by 0.05 eV per atom and volumes by 1.5% on average. Its competing phases and elements may have used any of our builds. Put on one zero, their energies agreed within 0.13 meV per atom in nine of ten, but about one magnetic run in fifty ended in another state."}, "notes": ["A learned potential took the relaxation's first steps, and DFT finished it. No distortion of lower symmetry was looked for, except any that an order of spins or orbitals brings, so the crystal may be unstable against one.", "The hull is built from a list of measured and predicted phases of these elements, in the same method. Most of those were relaxed by a learned potential and then loosely by DFT, which in a few left the potential's cell as it was.", "In our tests the cohesive energies of 22 transition metals missed by 0.4 eV per atom on average, and a compound carries its elements' errors in proportion.", "The states at the Fermi level are averaged over about 0.1 eV.", "A label such as B1 counts that element's sites, in the structure's order.", "The formation energy is relative to bcc Mo, hcp Ru and α-rhombohedral B.", "Our list of phases has no other structure of this formula, so none was compared.", "The relaxed crystal is itself among the listed phases, one from the Materials Project."], "structure": {"cell": {"a": 2.995, "b": 3.287, "c": 13.134}, "sites": [["Mo", "2a", 0, 0, 0], ["Ru", "4j", 0.5, 0, 0.18], ["B", "4i", 0, 0, 0.43], ["B", "4j", 0.5, 0, 0.353]], "relaxed_in": "r²SCAN", "before_relaxation": {"source": "a calculated one from the Alexandria database", "space_group": "Immm", "cell": {"a": 3.005, "b": 3.314, "c": 13.238}, "sites": [["Mo", "2a", 0, 0, 0], ["Ru", "4j", 0.5, 0, 0.1803], ["B", "4i", 0, 0, 0.4299], ["B", "4j", 0.5, 0, 0.3539]]}}, "values": {"formation_energy_eV_per_atom": -0.315, "energy_above_hull_meV_per_atom": 90, "cohesive_energy_eV_per_atom": 6.46, "band_gap_eV": 0.0, "states_at_fermi_level_per_eV_per_atom": 0.47, "unenhanced_sommerfeld_coefficient_mJ_per_K2_per_mol_of_atoms": 1.11, "density_g_per_cm3": 8.77, "volume_Å3_per_atom": 9.24, "magnetic_order": "none", "dimensions_of_bonding": 3, "is_polar": false, "nearest_neighbours_Å": {"B–B": 1.81, "Ru–B": 2.19, "Mo–B": 2.41}, "neighbours": {"Mo": "12 B (8 at 2.41 and 4 at 2.54 Å), 4 Ru at 2.80 Å and 4 Mo (2 at 3.00 and 2 at 3.29 Å)", "Ru": "7 B (2 at 2.19 and 5 at 2.27 Å), 2 Mo at 2.80 Å and 6 Ru (4 at 2.88 and 2 at 3.00 Å)", "B1": "3 B (2 at 1.81 and 1 at 1.84 Å), 2 Ru at 2.19 Å and 4 Mo at 2.41 Å", "B2": "2 B at 1.81 Å (112° apart), 5 Ru at 2.27 Å and 2 Mo at 2.54 Å"}, "lowest_mixture_of_other_formulas": [{"formula": "Ru2B3", "space_group": "P6_3/mmc", "share_of_atoms": 0.714, "formation_energy_eV_per_atom": -0.357, "structure_is_from": "the Materials Project"}, {"formula": "MoB", "space_group": "I4_1/amd", "share_of_atoms": 0.286, "formation_energy_eV_per_atom": -0.525, "structure_is_from": "the Materials Project"}], "energy_above_that_mixture_meV_per_atom": 90}, "notes_on_the_results": {"notes": ["No lower state came from starting with parallel or opposed spins."]}, "run_times": {"relaxation_and_ground_state": ["The learned potential PET-MAD, first guess at the structure, which DFT may not use (7 atoms): 12 s on 4 vCPUs (AMD EPYC).", "r²SCAN single point, 9 runs: from 8 s (7 atoms, 576 k-points, light settings) to 29 s (14 atoms, 256 k-points, spin-polarised, light settings) on 4 vCPUs (Intel Xeon), summing to 2.3 min.", "r²SCAN single point, 3 runs (14 atoms, spin-polarised, light settings): from 13 s to 16 s (both of those: 288 k-points) on 16 vCPUs (Intel Xeon), summing to 44 s.", "r²SCAN relaxation, 2 runs (7 atoms): 8 s (640 k-points, 7 steps) and 12 s (1,600 k-points, 5 steps) on 16 vCPUs (Intel Xeon).", "r²SCAN single point with band energies (7 atoms, 675 k-points, bands at 535 k-points): 6 s on 16 vCPUs (AMD EPYC).", "Together these used 29 vCPU-minutes."]}}